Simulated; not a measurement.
{"formula": "SrMgIr2Si", "space_group": "P4/nmm", "property": "electron–phonon coupling and superconductivity", "method": {"name": "Harmonic phonons and their coupling to the electrons by linear response in PBEsol, with spin–orbit coupling, and then the isotropic Eliashberg equations, with an assumed μ* of 0.13, the conventional value (arXiv:cond-mat/9604124), which we take at the phonons' root mean square energy", "program": "dft", "known_error": "In our tests on 11 heavy superconductors it gave 0.4 to 3.4 times the measured transition temperatures, and typically 0.8 times."}, "notes": ["The mesh of phonons stands for a supercell 12 Å wide. The electrons' smearing of 0.4 eV, with which the phonons were calculated, can hide a weak charge-density wave. For the sums over the Fermi surface, the phonons and their coupling were interpolated onto a much denser mesh.", "With an eighth of the points on the mesh for the Fermi surface, λ comes out within 1%. The full mesh's density of states is within 3% of the converged one. The phonons' own mesh wasn't refined. At q = (0, 0, 0.5), q = (0.5, 0, 0.5) and q = (0.5, 0.5, 0.5) in the reciprocal axes of the cell that is given, where a distortion would double the primitive cell, the phonons are merely interpolated, so an instability there could be missed.", "A transition temperature of zero means that none was found down to 0.1 K.", "It's in PBEsol since we don't run r²SCAN's linear response with spin–orbit coupling."], "caution": "Some of these results are doubtful; see the notes after them.", "structure": {"origin_choice": 2, "cell": {"a": 4.197, "c": 10.661}, "sites": [["Sr", "2c", 0.25, 0.25, 0.2554], ["Mg", "2a", 0.75, 0.25, 0], ["Ir", "2b", 0.75, 0.25, 0.5], ["Ir", "2c", 0.25, 0.25, 0.8372], ["Si", "2c", 0.25, 0.25, 0.6133]], "relaxed_in": "r²SCAN", "starting_structure": "a guess, made by putting other elements into another crystal's structure, and relaxing or resizing it with learned potentials"}, "values": {"electron_phonon_coupling_lambda": 0.17, "lambda_by_the_element_that_moves": {"Sr": 0.03, "Mg": 0.02, "Ir": 0.09, "Si": 0.03}, "three_lowest_branches_share_of_lambda_percent": 22, "most_strongly_coupled_share_of_the_zone_that_gives_half_of_lambda_percent": 40, "superconducting_temperature_K": 0.0, "superconducting_temperature_at_other_mu_star_K": {"0.10": 0, "0.16": 0}, "superconducting_temperature_anisotropic_K": 0.0, "sommerfeld_coefficient_with_phonon_enhancement_mJ_per_K2_per_mol_of_formula_units": 3.7, "states_of_both_spins_at_fermi_level_per_eV_per_atom": 0.27, "plasma_energy_eV": 3.1, "root_mean_square_fermi_speed_1e6_m_per_s": 0.5, "coupling_weighted_logarithmic_mean_phonon_energy_meV": 16, "coupling_weighted_root_mean_square_phonon_energy_meV": 24, "lambda_times_mean_square_phonon_energy_meV2": 96, "phonon_energy_below_which_half_of_lambda_lies_meV": 14, "highest_phonon_energy_meV": 55}, "ground_state": {"method": "r²SCAN", "program": "dft", "energy_above_hull_meV_per_atom": 0, "magnetic_order": "none"}, "notes_on_the_results": {"notes": ["The values aren't for the structure given, but for the one to which it relaxes again in PBEsol without spin–orbit coupling, where its volume is 1.5% smaller."]}, "run_times": {"this_property": ["PBEsol single point, 2 runs (10 atoms): 8 s (64 k-points) and 12 s (486 k-points) on 4 vCPUs (Intel Xeon).", "PBEsol relaxation (10 atoms, 196 k-points, 5 steps): 7 s on 4 vCPUs (AMD EPYC).", "PBEsol+SOC DFPT electron–phonon coupling with its ground state, Boltzmann resistivity and Eliashberg equations (10 atoms, 216 k-points, 8-point q-mesh, 4,096-point fine k- and q-mesh): 1.8 h on 60 vCPUs (Intel Xeon).", "Together these used 105 vCPU-hours."]}}